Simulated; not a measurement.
{"material": "amorphous B₀.₆Al₀.₄O₁.₅ on GaN", "family": "amorphous insulators on GaN and silicon carbide", "design": {"channel": "GaN", "host": "B", "guest": "Al", "share": 0.4, "nitrogen": 0}, "what": "one periodic stack of amorphous B₀.₆Al₀.₄O₁.₅ and GaN(0001), with two interfaces", "formula": "Al22Ga120B32H18N120O90", "method": "Quenched from the melt with the learned potential PET-MAD, and partly relaxed in r²SCAN with the channel's inner planes held. The barriers use this stack's line-up, HSE06 edges for the channel, and dielectric-dependent PBE0 edges for the vibrating glass. The channel is two mirrored halves, whose backs are capped with hydrogen and face each other across a gap.", "check_against_measurements": {"summary": "Barriers for holes were compared with 18 photoemission values from three groups, mostly of simple oxides on GaN. A change of insulator within one group's values was 0.63 eV off, against 1.03 eV for predicting no change, but among the metal oxides alone it was hardly better than predicting no change. Barriers for electrons failed the same check (1.6 eV off, no better than no change), and oxynitrides, the interface's own dipole and the other properties are unchecked.", "properties": {"barrier for holes": {"bar": "missed, with an error in a change of 0.63 eV, where 0.5 was allowed and predicting no change gives 1.03", "least_change_taken_as_resolved": "0.65 eV"}}, "failed": {"barrier for electrons": "an error in a change of 1.63 eV, against a bar of 0.50 and 1.60 for predicting no change"}}, "known_limit": "Against 12 measured cases on GaN and SiC, ten of this method's conduction edges were within about 0.8 eV, as often high as low. MgO's was about 3 eV too low, and that of an oxide of Al and Ti 1.5 eV too high. So a change in the barrier for electrons between insulators was no better than predicting none.", "caveats": ["By our own rule, a cell is partly crystallised if its cations' strongest Bragg peak is over half a perfect crystal's. Glassy ones have 0.15 to 0.4 of it, and some lie between.", "The hybrid's gaps of these glasses can miss those of real films by about 2 eV either way. Silica's is 9.9 eV against a measured 8.9 (Afanas'ev and Stesmans, 2000), and MgO's barriers on GaN are 2.3 eV for holes and 0.1 for electrons, against a measured 1.2 and 2.8 (Supardan and colleagues, 2019)."], "quench_ps": 13.8, "partly_crystallised": false, "strongest_bragg_peak_of_the_cations": 0.165, "barriers_ev": {"electrons": 5.19, "holes": 0.476}, "r2scan_gap_at_one_k_point_ev": 0.157, "largest_force_left_ev_angstrom": 0.165, "structure_from_learned_potential": {"lattice_angstrom": [[9.567, 5.524, 0.0], [-9.567, 5.524, 0.0], [0.0, 0.0, 49.526]], "sites_fractional": [["Ga", 0.0019, 0.502, 0.5659], ["Ga", 0.1729, 0.8329, 0.5676], ["Ga", 0.0022, 0.0073, 0.5651], ["Ga", 0.1658, 0.3315, 0.5641], ["Ga", 0.3501, 0.6692, 0.5668], ["Ga", 0.3315, 0.1622, 0.5678], ["Ga", 0.492, 0.4883, 0.5653], ["Ga", 0.6717, 0.8337, 0.5698], ["Ga", 0.5048, 0.0036, 0.564], ["Ga", 0.6708, 0.331, 0.5648], ["Ga", 0.8307, 0.6672, 0.5652], ["Ga", 0.8359, 0.1674, 0.5665], ["N", 0.1759, 0.6671, 0.5558], ["N", 0.3346, 0.9979, 0.5532], ["N", 0.1718, 0.1688, 0.5526], ["N", 0.332, 0.499, 0.5523], ["N", 0.5089, 0.8385, 0.5537], ["N", 0.5018, 0.3255, 0.5538], ["N", 0.6608, 0.662, 0.5548], ["N", 0.8317, 0.0, 0.5529], ["N", 0.6727, 0.1693, 0.5522], ["N", 0.8349, 0.5026, 0.5523], ["N", 0.0027, 0.8344, 0.5556], ["N", 0.0016, 0.3365, 0.5532], ["Ga", 0.1686, 0.667, 0.5147], ["Ga", 0.3334, 0.0001, 0.514], ["Ga", 0.1679, 0.167, 0.5136], ["Ga", 0.333, 0.5002, 0.5134], ["Ga", 0.5021, 0.8341, 0.5142], ["Ga", 0.4999, 0.3315, 0.5141], ["Ga", 0.6654, 0.6668, 0.5145], ["Ga", 0.832, 0.9997, 0.5141], ["Ga", 0.6681, 0.1673, 0.5133], ["Ga", 0.8333, 0.5001, 0.5134], ["Ga", 0.0008, 0.8338, 0.5145], ["Ga", 0.9997, 0.3334, 0.5138], ["N", 0.0, 0.5, 0.5012], ["N", 0.1667, 0.8333, 0.5012], ["N", 0.0, 0.0, 0.5012], ["N", 0.1667, 0.3333, 0.5012], ["N", 0.3333, 0.6667, 0.5012], ["N", 0.3333, 0.1667, 0.5012], ["N", 0.5, 0.5, 0.5012], ["N", 0.6667, 0.8333, 0.5012], ["N", 0.5, 0.0, 0.5012], ["N", 0.6667, 0.3333, 0.5012], ["N", 0.8333, 0.6667, 0.5012], ["N", 0.8333, 0.1667, 0.5012], ["Ga", 0.0, 0.5, 0.4616], ["Ga", 0.1667, 0.8333, 0.4616], ["Ga", 0.0, 0.0, 0.4616], ["Ga", 0.1667, 0.3333, 0.4616], ["Ga", 0.3333, 0.6667, 0.4616], ["Ga", 0.3333, 0.1667, 0.4616], ["Ga", 0.5, 0.5, 0.4616], ["Ga", 0.6667, 0.8333, 0.4616], ["Ga", 0.5, 0.0, 0.4616], ["Ga", 0.6667, 0.3333, 0.4616], ["Ga", 0.8333, 0.6667, 0.4616], ["Ga", 0.8333, 0.1667, 0.4616], ["N", 0.1667, 0.6667, 0.4487], ["N", 0.3333, 1.0, 0.4487], ["N", 0.1667, 0.1667, 0.4487], ["N", 0.3333, 0.5, 0.4487], ["N", 0.5, 0.8333, 0.4487], ["N", 0.5, 0.3333, 0.4487], ["N", 0.6667, 0.6667, 0.4487], ["N", 0.8333, 1.0, 0.4487], ["N", 0.6667, 0.1667, 0.4487], ["N", 0.8333, 0.5, 0.4487], ["N", 0.0, 0.8333, 0.4487], ["N", 1.0, 0.3333, 0.4487], ["Ga", 0.1667, 0.6667, 0.4092], ["Ga", 0.3333, 1.0, 0.4092], ["Ga", 0.1667, 0.1667, 0.4092], ["Ga", 0.3333, 0.5, 0.4092], ["Ga", 0.5, 0.8333, 0.4092], ["Ga", 0.5, 0.3333, 0.4092], ["Ga", 0.6667, 0.6667, 0.4092], ["Ga", 0.8333, 1.0, 0.4092], ["Ga", 0.6667, 0.1667, 0.4092], ["Ga", 0.8333, 0.5, 0.4092], ["Ga", 0.0, 0.8333, 0.4092], ["Ga", 1.0, 0.3333, 0.4092], ["N", 0.0, 0.5, 0.3963], ["N", 0.1667, 0.8333, 0.3963], ["N", 0.0, 0.0, 0.3963], ["N", 0.1667, 0.3333, 0.3963], ["N", 0.3333, 0.6667, 0.3963], ["N", 0.3333, 0.1667, 0.3963], ["N", 0.5, 0.5, 0.3963], ["N", 0.6667, 0.8333, 0.3963], ["N", 0.5, 0.0, 0.3963], ["N", 0.6667, 0.3333, 0.3963], ["N", 0.8333, 0.6667, 0.3963], ["N", 0.8333, 0.1667, 0.3963], ["Ga", 0.0, 0.5, 0.3568], ["Ga", 0.1667, 0.8333, 0.3568], ["Ga", 0.0, 0.0, 0.3568], ["Ga", 0.1667, 0.3333, 0.3568], ["Ga", 0.3333, 0.6667, 0.3568], ["Ga", 0.3333, 0.1667, 0.3568], ["Ga", 0.5, 0.5, 0.3568], ["Ga", 0.6667, 0.8333, 0.3568], ["Ga", 0.5, 0.0, 0.3568], ["Ga", 0.6667, 0.3333, 0.3568], ["Ga", 0.8333, 0.6667, 0.3568], ["Ga", 0.8333, 0.1667, 0.3568], ["N", 0.1667, 0.6667, 0.3438], ["N", 0.3333, 1.0, 0.3438], ["N", 0.1667, 0.1667, 0.3438], ["N", 0.3333, 0.5, 0.3438], ["N", 0.5, 0.8333, 0.3438], ["N", 0.5, 0.3333, 0.3438], ["N", 0.6667, 0.6667, 0.3438], ["N", 0.8333, 1.0, 0.3438], ["N", 0.6667, 0.1667, 0.3438], ["N", 0.8333, 0.5, 0.3438], ["N", 0.0, 0.8333, 0.3438], ["N", 1.0, 0.3333, 0.3438], ["H", 0.3333, 1.0, 0.3232], ["H", 0.1667, 0.1667, 0.3232], ["H", 0.3333, 0.5, 0.3232], ["H", 0.5, 0.8333, 0.3232], ["H", 0.6667, 0.6667, 0.3232], ["H", 0.6667, 0.1667, 0.3232], ["H", 0.8333, 0.5, 0.3232], ["H", 0.0, 0.8333, 0.3232], ["H", 1.0, 0.3333, 0.3232], ["Ga", 0.9997, 0.501, 0.0008], ["Ga", 0.1675, 0.8342, 0.0014], ["Ga", 0.998, 0.9972, 0.003], ["Ga", 0.161, 0.3302, 0.0018], ["Ga", 0.3264, 0.6664, 0.001], ["Ga", 0.3353, 0.1627, 0.999], ["Ga", 0.4909, 0.4988, 0.9992], ["Ga", 0.6705, 0.8397, 0.0004], ["Ga", 0.5109, 0.0107, 0.9939], ["Ga", 0.6484, 0.3133, 0.9992], ["Ga", 0.8308, 0.6615, 0.0065], ["Ga", 0.8417, 0.1718, 0.0016], ["N", 0.1639, 0.6692, 0.0144], ["N", 0.3394, 0.9995, 0.0123], ["N", 0.1676, 0.1654, 0.0132], ["N", 0.329, 0.4995, 0.013], ["N", 0.4985, 0.8323, 0.0113], ["N", 0.4947, 0.3363, 0.0122], ["N", 0.663, 0.6653, 0.0111], ["N", 0.8354, 0.0014, 0.0145], ["N", 0.6722, 0.1638, 0.0131], ["N", 0.8217, 0.4884, 0.0113], ["N", 0.9965, 0.8282, 0.0146], ["N", 0.0024, 0.3394, 0.0148], ["Ga", 0.1668, 0.6674, 0.0531], ["Ga", 0.336, 0.0006, 0.0517], ["Ga", 0.168, 0.1671, 0.0527], ["Ga", 0.3327, 0.5002, 0.0526], ["Ga", 0.4993, 0.8344, 0.0513], ["Ga", 0.4991, 0.3336, 0.0521], ["Ga", 0.6643, 0.6667, 0.0528], ["Ga", 0.8335, 0.0005, 0.0533], ["Ga", 0.6664, 0.1648, 0.0522], ["Ga", 0.8317, 0.496, 0.0526], ["Ga", 0.0014, 0.8339, 0.0539], ["Ga", 0.0003, 0.3339, 0.0534], ["N", 0.0, 0.5, 0.0654], ["N", 0.1667, 0.8333, 0.0654], ["N", 0.0, 0.0, 0.0654], ["N", 0.1667, 0.3333, 0.0654], ["N", 0.3333, 0.6667, 0.0654], ["N", 0.3333, 0.1667, 0.0654], ["N", 0.5, 0.5, 0.0654], ["N", 0.6667, 0.8333, 0.0654], ["N", 0.5, 0.0, 0.0654], ["N", 0.6667, 0.3333, 0.0654], ["N", 0.8333, 0.6667, 0.0654], ["N", 0.8333, 0.1667, 0.0654], ["Ga", 0.0, 0.5, 0.1049], ["Ga", 0.1667, 0.8333, 0.1049], ["Ga", 0.0, 0.0, 0.1049], ["Ga", 0.1667, 0.3333, 0.1049], ["Ga", 0.3333, 0.6667, 0.1049], ["Ga", 0.3333, 0.1667, 0.1049], ["Ga", 0.5, 0.5, 0.1049], ["Ga", 0.6667, 0.8333, 0.1049], ["Ga", 0.5, 0.0, 0.1049], ["Ga", 0.6667, 0.3333, 0.1049], ["Ga", 0.8333, 0.6667, 0.1049], ["Ga", 0.8333, 0.1667, 0.1049], ["N", 0.1667, 0.6667, 0.1178], ["N", 0.3333, 1.0, 0.1178], ["N", 0.1667, 0.1667, 0.1178], ["N", 0.3333, 0.5, 0.1178], ["N", 0.5, 0.8333, 0.1178], ["N", 0.5, 0.3333, 0.1178], ["N", 0.6667, 0.6667, 0.1178], ["N", 0.8333, 1.0, 0.1178], ["N", 0.6667, 0.1667, 0.1178], ["N", 0.8333, 0.5, 0.1178], ["N", 0.0, 0.8333, 0.1178], ["N", 1.0, 0.3333, 0.1178], ["Ga", 0.1667, 0.6667, 0.1573], ["Ga", 0.3333, 1.0, 0.1573], ["Ga", 0.1667, 0.1667, 0.1573], ["Ga", 0.3333, 0.5, 0.1573], ["Ga", 0.5, 0.8333, 0.1573], ["Ga", 0.5, 0.3333, 0.1573], ["Ga", 0.6667, 0.6667, 0.1573], ["Ga", 0.8333, 1.0, 0.1573], ["Ga", 0.6667, 0.1667, 0.1573], ["Ga", 0.8333, 0.5, 0.1573], ["Ga", 0.0, 0.8333, 0.1573], ["Ga", 1.0, 0.3333, 0.1573], ["N", 0.0, 0.5, 0.1702], ["N", 0.1667, 0.8333, 0.1702], ["N", 0.0, 0.0, 0.1702], ["N", 0.1667, 0.3333, 0.1702], ["N", 0.3333, 0.6667, 0.1702], ["N", 0.3333, 0.1667, 0.1702], ["N", 0.5, 0.5, 0.1702], ["N", 0.6667, 0.8333, 0.1702], ["N", 0.5, 0.0, 0.1702], ["N", 0.6667, 0.3333, 0.1702], ["N", 0.8333, 0.6667, 0.1702], ["N", 0.8333, 0.1667, 0.1702], ["Ga", 0.0, 0.5, 0.2098], ["Ga", 0.1667, 0.8333, 0.2098], ["Ga", 0.0, 0.0, 0.2098], ["Ga", 0.1667, 0.3333, 0.2098], ["Ga", 0.3333, 0.6667, 0.2098], ["Ga", 0.3333, 0.1667, 0.2098], ["Ga", 0.5, 0.5, 0.2098], ["Ga", 0.6667, 0.8333, 0.2098], ["Ga", 0.5, 0.0, 0.2098], ["Ga", 0.6667, 0.3333, 0.2098], ["Ga", 0.8333, 0.6667, 0.2098], ["Ga", 0.8333, 0.1667, 0.2098], ["N", 0.1667, 0.6667, 0.2227], ["N", 0.3333, 1.0, 0.2227], ["N", 0.1667, 0.1667, 0.2227], ["N", 0.3333, 0.5, 0.2227], ["N", 0.5, 0.8333, 0.2227], ["N", 0.5, 0.3333, 0.2227], ["N", 0.6667, 0.6667, 0.2227], ["N", 0.8333, 1.0, 0.2227], ["N", 0.6667, 0.1667, 0.2227], ["N", 0.8333, 0.5, 0.2227], ["N", 0.0, 0.8333, 0.2227], ["N", 1.0, 0.3333, 0.2227], ["H", 0.3333, 1.0, 0.2433], ["H", 0.1667, 0.1667, 0.2433], ["H", 0.3333, 0.5, 0.2433], ["H", 0.5, 0.8333, 0.2433], ["H", 0.6667, 0.6667, 0.2433], ["H", 0.6667, 0.1667, 0.2433], ["H", 0.8333, 0.5, 0.2433], ["H", 0.0, 0.8333, 0.2433], ["H", 1.0, 0.3333, 0.2433], ["O", 0.9785, 0.723, 0.8908], ["O", 0.1517, 0.1891, 0.6485], ["O", 0.7625, 0.8521, 0.6032], ["O", 0.445, 0.4962, 0.9614], ["O", 0.2871, 0.1014, 0.6031], ["B", 0.5175, 0.4807, 0.9375], ["O", 0.2998, 0.266, 0.6895], ["O", 0.1615, 0.6794, 0.9292], ["O", 0.4946, 0.5095, 0.7262], ["O", 0.9666, 0.7751, 0.7146], ["O", 0.4614, 0.6871, 0.5983], ["B", 0.422, 0.9143, 0.6672], ["B", 0.6092, 0.1976, 0.7441], ["O", 0.8689, 0.2771, 0.857], ["O", 0.3571, 0.3962, 0.821], ["B", 0.0349, 0.9227, 0.7103], ["O", 0.5454, 0.7113, 0.7651], ["Al", 0.285, 0.7061, 0.7054], ["B", 0.7617, 0.2894, 0.8451], ["B", 0.8146, 0.4499, 0.7221], ["O", 0.0181, 0.9745, 0.9658], ["O", 0.1398, 0.3288, 0.9635], ["O", 0.7213, 0.362, 0.6037], ["O", 0.0157, 0.6718, 0.657], ["O", 0.749, 0.498, 0.7067], ["B", 0.6592, 0.9417, 0.9503], ["B", 0.1506, 0.9865, 0.962], ["Al", 0.7897, 0.6719, 0.7011], ["B", 0.4701, 0.7665, 0.7562], ["B", 0.1404, 0.6161, 0.9525], ["O", 0.9391, 0.265, 0.7149], ["O", 0.962, 0.5271, 0.6021], ["Al", 0.2769, 0.5469, 0.6598], ["Al", 0.5745, 0.5731, 0.7593], ["O", 0.9818, 0.7095, 0.7713], ["O", 0.2621, 0.9972, 0.7612], ["O", 0.11, 0.0136, 0.7296], ["O", 0.4337, 0.3751, 0.865], ["O", 0.5009, 0.4402, 0.7825], ["O", 0.1975, 0.8484, 0.6058], ["B", 0.4544, 0.3834, 0.8067], ["Al", 0.1037, 0.3933, 0.7064], ["O", 0.5398, 0.99, 0.6816], ["O", 0.5161, 0.0728, 0.7348], ["O", 0.2944, 0.8265, 0.677], ["O", 0.7486, 0.6799, 0.8866], ["O", 0.7636, 0.1897, 0.6834], ["O", 0.1807, 0.3768, 0.674], ["B", 0.3223, 0.782, 0.873], ["O", 0.649, 0.1342, 0.6424], ["B", 0.7304, 0.0447, 0.9002], ["O", 0.6881, 0.7462, 0.7006], ["B", 0.8284, 0.5029, 0.604], ["Al", 0.0086, 0.2085, 0.6244], ["B", 0.6293, 0.6607, 0.8979], ["O", 0.0159, 0.545, 0.9653], ["O", 0.4032, 0.1055, 0.8666], ["Al", 0.5097, 0.2783, 0.8543], ["O", 0.27, 0.1215, 0.961], ["O", 0.6749, 0.9629, 0.8781], ["Al", 0.2833, 0.4816, 0.9478], ["O", 0.3133, 0.218, 0.7446], ["B", 0.6505, 0.1022, 0.6704], ["B", 0.8914, 0.9572, 0.6169], ["B", 0.5633, 0.8301, 0.8754], ["O", 0.9364, 0.8623, 0.6297], ["O", 0.5849, 0.5982, 0.9228], ["B", 0.8411, 0.6252, 0.7745], ["B", 0.8972, 0.2875, 0.8836], ["Al", 0.0392, 0.7039, 0.7394], ["O", 0.3502, 0.5037, 0.6315], ["O", 0.219, 0.7764, 0.7302], ["O", 0.5598, 0.9608, 0.9606], ["O", 0.2495, 0.4261, 0.8585], ["O", 0.0113, 0.9593, 0.686], ["Al", 0.0294, 0.5081, 0.656], ["Al", 0.1881, 0.7852, 0.6435], ["B", 0.2166, 0.2716, 0.6711], ["B", 0.3716, 0.0326, 0.8888], ["O", 0.8612, 0.2046, 0.6027], ["O", 0.0049, 0.1419, 0.9317], ["Al", 0.8119, 0.2947, 0.6265], ["O", 0.6775, 0.3148, 0.8617], ["O", 0.7529, 0.6346, 0.7556], ["B", 0.5381, 0.0324, 0.6256], ["Al", 0.5161, 0.6622, 0.7088], ["O", 0.7474, 0.2771, 0.8182], ["Al", 0.0483, 0.0002, 0.6531], ["O", 0.1974, 0.623, 0.6401], ["O", 0.1651, 0.8742, 0.9653], ["O", 0.2626, 0.6157, 0.9647], ["O", 0.5886, 0.6533, 0.6348], ["B", 0.3043, 0.4026, 0.6109], ["B", 0.3468, 0.3988, 0.8489], ["Al", 0.8898, 0.9631, 0.9387], ["B", 0.2294, 0.981, 0.6163], ["O", 0.209, 0.65, 0.8767], ["B", 0.8144, 0.2414, 0.7086], ["O", 0.9431, 0.5202, 0.7322], ["O", 0.4055, 0.3957, 0.5975], ["O", 0.6256, 0.2659, 0.7665], ["O", 0.1958, 0.9612, 0.6437], ["Al", 0.4372, 0.1829, 0.9418], ["O", 0.0157, 0.389, 0.8945], ["O", 0.3971, 0.0712, 0.9151], ["O", 0.8029, 0.1824, 0.9016], ["O", 0.5291, 0.185, 0.972], ["O", 0.1663, 0.3384, 0.6031], ["O", 0.5473, 0.0484, 0.5997], ["O", 0.1222, 0.5473, 0.6897], ["O", 0.4474, 0.8196, 0.8627], ["B", 0.0073, 0.2202, 0.9523], ["Al", 0.6745, 0.35, 0.7976], ["B", 0.4783, 0.6256, 0.6205], ["O", 0.8875, 0.1875, 0.9661], ["O", 0.787, 0.639, 0.6611], ["O", 0.0014, 0.0613, 0.6], ["O", 0.2295, 0.4237, 0.7284], ["O", 0.7306, 0.8829, 0.964], ["O", 0.8369, 0.4495, 0.6516], ["O", 0.5185, 0.3111, 0.8179], ["Al", 0.3625, 0.9288, 0.7505], ["O", 0.7183, 0.9687, 0.9246], ["Al", 0.3324, 0.3475, 0.723], ["O", 0.9752, 0.3365, 0.6429], ["B", 0.8782, 0.7503, 0.8989], ["O", 0.2838, 0.4918, 0.9147], ["B", 0.8722, 0.5869, 0.6568], ["Al", 0.124, 0.7192, 0.8985], ["O", 0.5102, 0.3587, 0.9342], ["O", 0.7949, 0.6087, 0.6036], ["B", 0.2311, 0.0789, 0.7458], ["O", 0.2877, 0.8762, 0.8855], ["O", 0.5522, 0.7122, 0.8859], ["O", 0.4265, 0.9259, 0.6392], ["O", 0.3968, 0.6543, 0.683], ["Al", 0.1916, 0.4752, 0.8856], ["O", 0.8935, 0.0394, 0.64], ["O", 0.4363, 0.7446, 0.7274], ["O", 0.7866, 0.5285, 0.7944], ["O", 0.9006, 0.8455, 0.9184], ["O", 0.7389, 0.29, 0.7241], ["Al", 0.7642, 0.7167, 0.6293], ["O", 0.426, 0.8418, 0.7697]]}, "structure_after_r2scan": {"lattice_angstrom": [[9.567, 5.524, 0.0], [-9.567, 5.524, 0.0], [0.0, 0.0, 49.526]], "sites_fractional": [["Ga", 0.9988, 0.5023, 0.5665], ["Ga", 0.169, 0.8309, 0.5682], ["Ga", 0.9996, 0.0056, 0.5657], ["Ga", 0.1639, 0.3306, 0.5651], ["Ga", 0.3459, 0.6682, 0.5666], ["Ga", 0.3278, 0.1591, 0.5688], ["Ga", 0.49, 0.4876, 0.5657], ["Ga", 0.6711, 0.8349, 0.5686], ["Ga", 0.5022, 0.0014, 0.5647], ["Ga", 0.6682, 0.3292, 0.5654], ["Ga", 0.8271, 0.6657, 0.5646], ["Ga", 0.8336, 0.1672, 0.5672], ["N", 0.1727, 0.6664, 0.5556], ["N", 0.3321, 0.996, 0.5536], ["N", 0.1699, 0.1679, 0.5531], ["N", 0.3296, 0.4974, 0.5524], ["N", 0.5067, 0.8374, 0.5534], ["N", 0.4986, 0.3236, 0.5543], ["N", 0.6573, 0.6611, 0.554], ["N", 0.832, 0.0022, 0.5527], ["N", 0.67, 0.1677, 0.5526], ["N", 0.8319, 0.5002, 0.552], ["N", 0.0002, 0.8334, 0.5553], ["N", 0.0003, 0.3366, 0.5537], ["Ga", 0.168, 0.6668, 0.515], ["Ga", 0.3331, 0.9998, 0.5145], ["Ga", 0.1678, 0.1671, 0.5141], ["Ga", 0.3325, 0.4998, 0.5137], ["Ga", 0.5018, 0.8343, 0.5143], ["Ga", 0.4995, 0.3311, 0.5146], ["Ga", 0.6647, 0.6664, 0.5144], ["Ga", 0.8324, 0.0004, 0.5142], ["Ga", 0.6679, 0.1671, 0.5138], ["Ga", 0.8329, 0.4996, 0.5135], ["Ga", 0.0007, 0.8339, 0.5148], ["Ga", 0.9997, 0.3336, 0.5144], ["N", 0.0, 0.5, 0.5012], ["N", 0.1667, 0.8333, 0.5012], ["N", 0.0, 0.0, 0.5012], ["N", 0.1667, 0.3333, 0.5012], ["N", 0.3333, 0.6667, 0.5012], ["N", 0.3333, 0.1667, 0.5012], ["N", 0.5, 0.5, 0.5012], ["N", 0.6667, 0.8333, 0.5012], ["N", 0.5, 0.0, 0.5012], ["N", 0.6667, 0.3333, 0.5012], ["N", 0.8333, 0.6667, 0.5012], ["N", 0.8333, 0.1667, 0.5012], ["Ga", 0.0, 0.5, 0.4616], ["Ga", 0.1667, 0.8333, 0.4616], ["Ga", 0.0, 0.0, 0.4616], ["Ga", 0.1667, 0.3333, 0.4616], ["Ga", 0.3333, 0.6667, 0.4616], ["Ga", 0.3333, 0.1667, 0.4616], ["Ga", 0.5, 0.5, 0.4616], ["Ga", 0.6667, 0.8333, 0.4616], ["Ga", 0.5, 0.0, 0.4616], ["Ga", 0.6667, 0.3333, 0.4616], ["Ga", 0.8333, 0.6667, 0.4616], ["Ga", 0.8333, 0.1667, 0.4616], ["N", 0.1667, 0.6667, 0.4487], ["N", 0.3333, 1.0, 0.4487], ["N", 0.1667, 0.1667, 0.4487], ["N", 0.3333, 0.5, 0.4487], ["N", 0.5, 0.8333, 0.4487], ["N", 0.5, 0.3333, 0.4487], ["N", 0.6667, 0.6667, 0.4487], ["N", 0.8333, 1.0, 0.4487], ["N", 0.6667, 0.1667, 0.4487], ["N", 0.8333, 0.5, 0.4487], ["N", 0.0, 0.8333, 0.4487], ["N", 1.0, 0.3333, 0.4487], ["Ga", 0.1667, 0.6667, 0.4092], ["Ga", 0.3333, 1.0, 0.4092], ["Ga", 0.1667, 0.1667, 0.4092], ["Ga", 0.3333, 0.5, 0.4092], ["Ga", 0.5, 0.8333, 0.4092], ["Ga", 0.5, 0.3333, 0.4092], ["Ga", 0.6667, 0.6667, 0.4092], ["Ga", 0.8333, 1.0, 0.4092], ["Ga", 0.6667, 0.1667, 0.4092], ["Ga", 0.8333, 0.5, 0.4092], ["Ga", 0.0, 0.8333, 0.4092], ["Ga", 1.0, 0.3333, 0.4092], ["N", 0.0, 0.5, 0.3963], ["N", 0.1667, 0.8333, 0.3963], ["N", 0.0, 0.0, 0.3963], ["N", 0.1667, 0.3333, 0.3963], ["N", 0.3333, 0.6667, 0.3963], ["N", 0.3333, 0.1667, 0.3963], ["N", 0.5, 0.5, 0.3963], ["N", 0.6667, 0.8333, 0.3963], ["N", 0.5, 0.0, 0.3963], ["N", 0.6667, 0.3333, 0.3963], ["N", 0.8333, 0.6667, 0.3963], ["N", 0.8333, 0.1667, 0.3963], ["Ga", 0.0, 0.5, 0.3568], ["Ga", 0.1667, 0.8333, 0.3568], ["Ga", 0.0, 0.0, 0.3568], ["Ga", 0.1667, 0.3333, 0.3568], ["Ga", 0.3333, 0.6667, 0.3568], ["Ga", 0.3333, 0.1667, 0.3568], ["Ga", 0.5, 0.5, 0.3568], ["Ga", 0.6667, 0.8333, 0.3568], ["Ga", 0.5, 0.0, 0.3568], ["Ga", 0.6667, 0.3333, 0.3568], ["Ga", 0.8333, 0.6667, 0.3568], ["Ga", 0.8333, 0.1667, 0.3568], ["N", 0.1667, 0.6667, 0.3438], ["N", 0.3333, 1.0, 0.3438], ["N", 0.1667, 0.1667, 0.3438], ["N", 0.3333, 0.5, 0.3438], ["N", 0.5, 0.8333, 0.3438], ["N", 0.5, 0.3333, 0.3438], ["N", 0.6667, 0.6667, 0.3438], ["N", 0.8333, 1.0, 0.3438], ["N", 0.6667, 0.1667, 0.3438], ["N", 0.8333, 0.5, 0.3438], ["N", 0.0, 0.8333, 0.3438], ["N", 1.0, 0.3333, 0.3438], ["H", 0.3333, 1.0, 0.3232], ["H", 0.1667, 0.1667, 0.3232], ["H", 0.3333, 0.5, 0.3232], ["H", 0.5, 0.8333, 0.3232], ["H", 0.6667, 0.6667, 0.3232], ["H", 0.6667, 0.1667, 0.3232], ["H", 0.8333, 0.5, 0.3232], ["H", 0.0, 0.8333, 0.3232], ["H", 1.0, 0.3333, 0.3232], ["Ga", 0.0016, 0.503, 0.0004], ["Ga", 0.1685, 0.8367, 0.001], ["Ga", 0.9984, 0.9993, 0.0023], ["Ga", 0.1629, 0.3323, 0.0013], ["Ga", 0.3277, 0.6679, 0.001], ["Ga", 0.3382, 0.165, 0.9983], ["Ga", 0.492, 0.5, 0.9992], ["Ga", 0.6709, 0.8405, 1.0], ["Ga", 0.512, 0.0126, 0.994], ["Ga", 0.6495, 0.3152, 0.9989], ["Ga", 0.8322, 0.6637, 0.0056], ["Ga", 0.8436, 0.1732, 0.0013], ["N", 0.1652, 0.6718, 0.0142], ["N", 0.3408, 0.0017, 0.0122], ["N", 0.1689, 0.167, 0.0129], ["N", 0.3301, 0.5008, 0.0132], ["N", 0.4996, 0.8332, 0.0115], ["N", 0.496, 0.3378, 0.0124], ["N", 0.6641, 0.6665, 0.0112], ["N", 0.836, 0.0022, 0.0144], ["N", 0.674, 0.1658, 0.013], ["N", 0.8235, 0.4906, 0.0111], ["N", 0.9974, 0.8305, 0.0143], ["N", 0.0043, 0.3414, 0.0146], ["Ga", 0.167, 0.6678, 0.0529], ["Ga", 0.3361, 0.0009, 0.0515], ["Ga", 0.1681, 0.1674, 0.0523], ["Ga", 0.3326, 0.5002, 0.0525], ["Ga", 0.4995, 0.8345, 0.0512], ["Ga", 0.4989, 0.3336, 0.052], ["Ga", 0.6645, 0.6668, 0.0525], ["Ga", 0.8336, 0.0006, 0.0531], ["Ga", 0.6667, 0.1649, 0.052], ["Ga", 0.8317, 0.4963, 0.0523], ["Ga", 0.0014, 0.8342, 0.0536], ["Ga", 0.0005, 0.3342, 0.0531], ["N", 0.0, 0.5, 0.0654], ["N", 0.1667, 0.8333, 0.0654], ["N", 0.0, 0.0, 0.0654], ["N", 0.1667, 0.3333, 0.0654], ["N", 0.3333, 0.6667, 0.0654], ["N", 0.3333, 0.1667, 0.0654], ["N", 0.5, 0.5, 0.0654], ["N", 0.6667, 0.8333, 0.0654], ["N", 0.5, 0.0, 0.0654], ["N", 0.6667, 0.3333, 0.0654], ["N", 0.8333, 0.6667, 0.0654], ["N", 0.8333, 0.1667, 0.0654], ["Ga", 0.0, 0.5, 0.1049], ["Ga", 0.1667, 0.8333, 0.1049], ["Ga", 0.0, 0.0, 0.1049], ["Ga", 0.1667, 0.3333, 0.1049], ["Ga", 0.3333, 0.6667, 0.1049], ["Ga", 0.3333, 0.1667, 0.1049], ["Ga", 0.5, 0.5, 0.1049], ["Ga", 0.6667, 0.8333, 0.1049], ["Ga", 0.5, 0.0, 0.1049], ["Ga", 0.6667, 0.3333, 0.1049], ["Ga", 0.8333, 0.6667, 0.1049], ["Ga", 0.8333, 0.1667, 0.1049], ["N", 0.1667, 0.6667, 0.1178], ["N", 0.3333, 1.0, 0.1178], ["N", 0.1667, 0.1667, 0.1178], ["N", 0.3333, 0.5, 0.1178], ["N", 0.5, 0.8333, 0.1178], ["N", 0.5, 0.3333, 0.1178], ["N", 0.6667, 0.6667, 0.1178], ["N", 0.8333, 1.0, 0.1178], ["N", 0.6667, 0.1667, 0.1178], ["N", 0.8333, 0.5, 0.1178], ["N", 0.0, 0.8333, 0.1178], ["N", 1.0, 0.3333, 0.1178], ["Ga", 0.1667, 0.6667, 0.1573], ["Ga", 0.3333, 1.0, 0.1573], ["Ga", 0.1667, 0.1667, 0.1573], ["Ga", 0.3333, 0.5, 0.1573], ["Ga", 0.5, 0.8333, 0.1573], ["Ga", 0.5, 0.3333, 0.1573], ["Ga", 0.6667, 0.6667, 0.1573], ["Ga", 0.8333, 1.0, 0.1573], ["Ga", 0.6667, 0.1667, 0.1573], ["Ga", 0.8333, 0.5, 0.1573], ["Ga", 0.0, 0.8333, 0.1573], ["Ga", 1.0, 0.3333, 0.1573], ["N", 0.0, 0.5, 0.1702], ["N", 0.1667, 0.8333, 0.1702], ["N", 0.0, 0.0, 0.1702], ["N", 0.1667, 0.3333, 0.1702], ["N", 0.3333, 0.6667, 0.1702], ["N", 0.3333, 0.1667, 0.1702], ["N", 0.5, 0.5, 0.1702], ["N", 0.6667, 0.8333, 0.1702], ["N", 0.5, 0.0, 0.1702], ["N", 0.6667, 0.3333, 0.1702], ["N", 0.8333, 0.6667, 0.1702], ["N", 0.8333, 0.1667, 0.1702], ["Ga", 0.0, 0.5, 0.2098], ["Ga", 0.1667, 0.8333, 0.2098], ["Ga", 0.0, 0.0, 0.2098], ["Ga", 0.1667, 0.3333, 0.2098], ["Ga", 0.3333, 0.6667, 0.2098], ["Ga", 0.3333, 0.1667, 0.2098], ["Ga", 0.5, 0.5, 0.2098], ["Ga", 0.6667, 0.8333, 0.2098], ["Ga", 0.5, 0.0, 0.2098], ["Ga", 0.6667, 0.3333, 0.2098], ["Ga", 0.8333, 0.6667, 0.2098], ["Ga", 0.8333, 0.1667, 0.2098], ["N", 0.1667, 0.6667, 0.2227], ["N", 0.3333, 1.0, 0.2227], ["N", 0.1667, 0.1667, 0.2227], ["N", 0.3333, 0.5, 0.2227], ["N", 0.5, 0.8333, 0.2227], ["N", 0.5, 0.3333, 0.2227], ["N", 0.6667, 0.6667, 0.2227], ["N", 0.8333, 1.0, 0.2227], ["N", 0.6667, 0.1667, 0.2227], ["N", 0.8333, 0.5, 0.2227], ["N", 0.0, 0.8333, 0.2227], ["N", 1.0, 0.3333, 0.2227], ["H", 0.3333, 1.0, 0.2433], ["H", 0.1667, 0.1667, 0.2433], ["H", 0.3333, 0.5, 0.2433], ["H", 0.5, 0.8333, 0.2433], ["H", 0.6667, 0.6667, 0.2433], ["H", 0.6667, 0.1667, 0.2433], ["H", 0.8333, 0.5, 0.2433], ["H", 0.0, 0.8333, 0.2433], ["H", 1.0, 0.3333, 0.2433], ["O", 0.0069, 0.7523, 0.8917], ["O", 0.1386, 0.1794, 0.6503], ["O", 0.7564, 0.8474, 0.6017], ["O", 0.447, 0.4969, 0.9618], ["O", 0.2795, 0.0941, 0.6039], ["B", 0.5221, 0.4856, 0.9376], ["O", 0.2926, 0.2579, 0.6907], ["O", 0.1698, 0.6884, 0.9299], ["O", 0.4795, 0.5018, 0.7287], ["O", 0.9557, 0.7839, 0.7223], ["O", 0.4417, 0.6863, 0.5989], ["B", 0.4064, 0.9067, 0.6671], ["B", 0.6029, 0.201, 0.747], ["O", 0.8726, 0.3165, 0.8621], ["O", 0.3266, 0.371, 0.8233], ["B", 0.0173, 0.923, 0.7125], ["O", 0.5133, 0.6962, 0.7694], ["Al", 0.2723, 0.7004, 0.7064], ["B", 0.7568, 0.312, 0.8496], ["B", 0.8136, 0.4549, 0.7262], ["O", 0.0198, 0.9818, 0.9651], ["O", 0.146, 0.3357, 0.9632], ["O", 0.7182, 0.3589, 0.6039], ["O", 0.9904, 0.6563, 0.6594], ["O", 0.7447, 0.5039, 0.7121], ["B", 0.6623, 0.9456, 0.9508], ["B", 0.1518, 0.9922, 0.9613], ["Al", 0.7678, 0.6685, 0.7216], ["B", 0.447, 0.7574, 0.7583], ["B", 0.1449, 0.6202, 0.9525], ["O", 0.925, 0.2615, 0.7147], ["O", 0.9559, 0.534, 0.6017], ["Al", 0.2652, 0.5406, 0.6611], ["Al", 0.5423, 0.56, 0.7628], ["O", 0.9604, 0.7066, 0.7748], ["O", 0.222, 0.969, 0.7589], ["O", 0.096, 0.0339, 0.7286], ["O", 0.4079, 0.3577, 0.8675], ["O", 0.471, 0.4238, 0.7846], ["O", 0.1837, 0.8402, 0.6063], ["B", 0.4292, 0.3675, 0.8089], ["Al", 0.0939, 0.3835, 0.7081], ["O", 0.5223, 0.9817, 0.6822], ["O", 0.506, 0.0787, 0.7371], ["O", 0.2786, 0.8183, 0.6771], ["O", 0.7626, 0.6555, 0.8913], ["O", 0.7384, 0.1888, 0.686], ["O", 0.1746, 0.3711, 0.6755], ["B", 0.3337, 0.7715, 0.8739], ["O", 0.6394, 0.1261, 0.6434], ["B", 0.724, 0.0643, 0.9029], ["O", 0.6792, 0.7407, 0.707], ["B", 0.8201, 0.5017, 0.6036], ["Al", 0.0019, 0.2031, 0.6257], ["B", 0.6539, 0.6691, 0.9001], ["O", 0.0197, 0.5477, 0.9651], ["O", 0.4039, 0.0984, 0.8671], ["Al", 0.4972, 0.2751, 0.8565], ["O", 0.2723, 0.1268, 0.9605], ["O", 0.6473, 0.986, 0.8817], ["Al", 0.2898, 0.4881, 0.9473], ["O", 0.3117, 0.2064, 0.7459], ["B", 0.6332, 0.097, 0.6718], ["B", 0.8814, 0.9497, 0.6171], ["B", 0.5774, 0.8432, 0.8782], ["O", 0.9202, 0.8522, 0.6302], ["O", 0.585, 0.6062, 0.9238], ["B", 0.8215, 0.6245, 0.7779], ["B", 0.8963, 0.3116, 0.8885], ["Al", 0.0398, 0.7147, 0.7443], ["O", 0.3433, 0.5045, 0.6324], ["O", 0.2104, 0.7737, 0.7308], ["O", 0.563, 0.9657, 0.9611], ["O", 0.2137, 0.3935, 0.8609], ["O", 0.9925, 0.9379, 0.6867], ["Al", 0.0127, 0.4962, 0.6591], ["Al", 0.161, 0.7708, 0.6454], ["B", 0.2077, 0.2636, 0.6726], ["B", 0.3815, 0.029, 0.8895], ["O", 0.8572, 0.2039, 0.6033], ["O", 0.0146, 0.1531, 0.9304], ["Al", 0.803, 0.2877, 0.6282], ["O", 0.6674, 0.3307, 0.8658], ["O", 0.729, 0.634, 0.7578], ["B", 0.53, 0.026, 0.6263], ["Al", 0.5029, 0.6549, 0.7105], ["O", 0.7419, 0.291, 0.8228], ["Al", 0.0295, 0.9887, 0.6544], ["O", 0.1782, 0.6125, 0.6421], ["O", 0.1651, 0.8794, 0.9653], ["O", 0.2672, 0.6191, 0.9649], ["O", 0.5791, 0.6757, 0.6356], ["B", 0.3015, 0.4037, 0.6118], ["B", 0.3163, 0.3731, 0.8513], ["Al", 0.8943, 0.9752, 0.9373], ["B", 0.2172, 0.9724, 0.6171], ["O", 0.2105, 0.6459, 0.8765], ["B", 0.7994, 0.2409, 0.7104], ["O", 0.9416, 0.5271, 0.7364], ["O", 0.4044, 0.4007, 0.5981], ["O", 0.621, 0.2656, 0.77], ["O", 0.1779, 0.9502, 0.6442], ["Al", 0.4405, 0.1881, 0.9412], ["O", 0.017, 0.4028, 0.9007], ["O", 0.4022, 0.0708, 0.9158], ["O", 0.7976, 0.2014, 0.9052], ["O", 0.5293, 0.1893, 0.972], ["O", 0.1631, 0.3333, 0.604], ["O", 0.5439, 0.0433, 0.6003], ["O", 0.1118, 0.5387, 0.6919], ["O", 0.4524, 0.7844, 0.8646], ["B", 0.0156, 0.2265, 0.9516], ["Al", 0.6617, 0.3505, 0.8008], ["B", 0.4657, 0.6333, 0.6215], ["O", 0.8953, 0.1841, 0.9663], ["O", 0.7482, 0.5991, 0.6541], ["O", 0.9952, 0.0553, 0.6007], ["O", 0.2119, 0.4007, 0.7306], ["O", 0.729, 0.8815, 0.9639], ["O", 0.8242, 0.4293, 0.6535], ["O", 0.5025, 0.305, 0.8203], ["Al", 0.3511, 0.9307, 0.7506], ["O", 0.7275, 0.985, 0.9258], ["Al", 0.3213, 0.3341, 0.7247], ["O", 0.9678, 0.3283, 0.6442], ["B", 0.8931, 0.7565, 0.8999], ["O", 0.2956, 0.5035, 0.9143], ["B", 0.8449, 0.5656, 0.6567], ["Al", 0.1395, 0.7264, 0.8983], ["O", 0.5164, 0.3645, 0.9341], ["O", 0.7785, 0.6016, 0.601], ["B", 0.2115, 0.0716, 0.7455], ["O", 0.3124, 0.8735, 0.8869], ["O", 0.6223, 0.7598, 0.888], ["O", 0.4154, 0.9206, 0.6393], ["O", 0.3864, 0.6494, 0.6843], ["Al", 0.1848, 0.4707, 0.8873], ["O", 0.8818, 0.032, 0.6401], ["O", 0.4187, 0.7326, 0.7294], ["O", 0.7583, 0.5302, 0.7975], ["O", 0.9015, 0.8556, 0.9175], ["O", 0.7344, 0.2936, 0.7278], ["Al", 0.7468, 0.706, 0.6283], ["O", 0.4096, 0.8418, 0.7705]]}, "definitions": "The barrier for holes is the channel's valence edge less the insulator's, and that for electrons is the insulator's conduction edge less the channel's. By our own rule, the glass's valence edge passes over one filled level for every 20 anions, which in oxides usually puts it 0.2 to 0.7 eV under the highest, and with nitrogen can put it further. Its conduction edge passes over up to as many empty levels that are spread over fewer than ten atoms.", "run_times": ["r²SCAN and HSE06 on the channel's crystal (4 atoms): 11 s on 16 vCPUs (Intel Xeon).", "melt, quench and vibrations of the glass with PET-MAD, 6 runs (125 atoms): 2,730 to 4,845 s each on 4 vCPUs (AMD EPYC).", "r²SCAN relaxation of the glass in the DFT code, 6 runs (125 atoms): 120 to 436 s each on 16 vCPUs (AMD EPYC, Intel Xeon).", "levels of the glass in the DFT code, once with HSE06 and twice with dielectric-dependent PBE0, 6 runs (125 atoms): 251 to 324 s each on 16 vCPUs (AMD EPYC, Intel Xeon).", "melt and quench of the insulator on the channel with PET-MAD, 10 runs (312 atoms): 1,306 to 6,150 s each on 16 vCPUs (AMD EPYC, Intel Xeon).", "r²SCAN relaxation of the stack in the DFT code, 10 runs (402 atoms): 336 to 803 s each on 16 vCPUs (AMD EPYC, Intel Xeon)."]}